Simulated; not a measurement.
{"formula": "K2CoV2O7", "space_group": "P-42_1m", "property": "magnetic ground state among collinear orders", "method": {"name": "r²SCAN+U (U = 2.3 eV on Co and 1 eV on V)", "program": "dft", "known_error": "On oxides and halides with a U in our tests, it told rightly whether a magnet has a net moment or is an antiferromagnet in 158 of 184, missed measured ordered moments by 0.3 μB on average, and gave an order to 10 of 11 that really have none. Its competing phases and elements may have used one too. Put on one zero, their energies agreed within 0.13 meV per atom in nine of ten, but about one magnetic run in fifty ended in another state."}, "notes": ["The moments are spins alone, and a site's is that within a sphere whose radius is about 0.4 of its atom's shortest bond.", "A label such as O3 counts that element's sites, in the structure's order.", "In our tests on oxides, the gap in r²SCAN with a U missed measured ones by 0.5 eV on average, and was about as often too wide as too narrow."], "caution": "Some of these results are doubtful; see the notes after them.", "values": {"magnetic_order": "ferromagnetic", "kind_of_order_is_decided_in_this_method": false, "net_moment_μB_per_formula_unit": 3.0, "magnetisation_T": 0.18, "site_moments_μB": {"Co": 2.5, "O3": 0.03}, "list_of_orders": [{"order": "spins opposed in all of the Co–Co pairs at 5.58 Å and none at 5.98 Å", "energy_meV_per_magnetic_atom": -0.1}, {"order": "parallel spins", "energy_meV_per_magnetic_atom": 0}, {"order": "spins opposed in all of the Co–Co pairs at 5.58 Å and half at 5.98 Å", "energy_meV_per_magnetic_atom": 0.3}, {"order": "spins opposed in none of the Co–Co pairs at 5.58 Å and half at 5.98 Å", "energy_meV_per_magnetic_atom": 0.4}]}, "structure": {"cell": {"a": 8.454, "c": 5.577}, "sites": [["K", "4e", 0.1606, 0.6606, 0.4907], ["Co", "2a", 0, 0, 0], ["V", "4e", 0.3576, 0.8576, 0.0513], ["O", "2c", 0, 0.5, 0.8432], ["O", "4e", 0.3545, 0.8545, 0.756], ["O", "8f", 0.089, 0.1796, 0.8276]], "relaxed_in": "r²SCAN+U (U = 2.3 eV on Co and 1 eV on V)", "starting_structure": "a calculated one from the Materials Project"}, "ground_state": {"method": "r²SCAN+U", "program": "dft", "energy_above_hull_meV_per_atom": 0}, "notes_on_the_results": {"notes": ["By their coarse meshes of k-points, the list's energies can be several meV off.", "The lowest orders that were compared lie within 1 meV per magnetic atom of each other, so in this method the crystal would order only below about 10 K, if at all, unless other pairs of spins couple more strongly.", "The magnetic order is undecided, since the lowest states are too close to rank with confidence. One of them has opposed spins and no net moment, and the values are for another.", "No state is clearly lower than this one, of those found from seven collinear starts. The list's distances and energies, per Co, are from rougher runs with fewer k-points, on the structure relaxed from parallel spins. With the full k-points, and relaxed only where that promised a gain, the best other state lies 0.1 meV per Co lower. That is so slight that parallel spins are shown by convention. In the rougher runs, an opposed order at +0.8 meV per Co has a gap in r²SCAN+U that is 0.09 eV wider than parallel spins'. The list leaves out further states, from +0.7 up.", "The electrons with a U may settle in several states, and this is the lowest that a search found in this cell."]}}